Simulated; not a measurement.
{"molecule": "SiH3(CF3)", "what": "The cross section and rate for the ionisation of (trifluoromethyl)silane by electrons, with its polarisability, in the gas", "formula": "CH3F3Si", "ligands": {"CF3": "trifluoromethyl"}, "about": "Each species is calculated as one molecule in vacuum, in its lowest form found. Molecules are chosen to fill series, and some have never been made.", "series": ["The ions of MH3(CF3), in the gas", "The ions of Si(CF3)X3, in the gas", "The ions of SiH3X, in the gas", "The ions of SiHₙ(CF3), in the gas", "The ions of SiH₄₋ₙ(CF3)ₙ, in the gas"], "method": {"structure": "The lowest form found of the neutral, a singlet, from starts that the learned potential OrbMol-v2 proposed. It was relaxed in ωB97X-D3(BJ), in PySCF.", "cross_section": "The binary-encounter-Bethe (BEB) model of Kim and Rudd (Phys. Rev. A 50, 3954), a formula with no fitted constant, on the binding and kinetic energies of Hartree–Fock orbitals from PySCF 2.15.1. Those are in def2-TZVP. The level with the largest share (97%) of the orbital that ωB97X-D3(BJ)'s ion lacks is moved to ωB97M-V's vertical ionisation energy, as is any that lies above that, and the others keep Hartree–Fock's energies, which are often too deep. The rates depend strongly on those levels, so they're rougher than the peak. It's the total over all the ions that a collision gives, but leaves out excitation followed by autoionisation. Orbitals of like energies are listed together. Atoms beyond Ne have that basis uncontracted, and SBKJC core potentials, after Huo and Kim (Chem. Phys. Lett. 319, 576). Ionisation from those cores is left out.", "on_G₀W₀'s_levels": "The same sum, on ωB97X-D3(BJ)'s orbitals in that basis, with their binding energies from PySCF's G₀W₀ (density-fitted, by analytic continuation), and with no level moved. Each estimates a band of the photoelectron spectrum, without spin–orbit coupling, though beyond about 20 eV a real band often breaks up into satellites. Levels that DFT puts deeper than 40 eV only keep DFT's energies, and are marked so. A level's make-up is Löwdin's, in the free atoms' orbitals.", "dipole_and_polarisability": "ωB97M-V without its VV10 term, in PySCF, with all electrons in x2c-TZVPPall and diffuse functions. The polarisability is the electronic part alone, from the dipole in small static fields."}, "checks_against_measurements": ["On 13 measured peak cross sections of main-group molecules (etchants, CO2 and halides of Si, Ga, Ge and Sn), BEB on Hartree–Fock's levels is off by a mean of 1.54 Å² (20.6%), and it misses the limits that were set beforehand (20% in values, 50% in their differences, and 85% of those with the right sign). Its mean signed error is -9.8%, and its largest is 3.71 Å². Its differences between related molecules are 38% off, and 10 of the 11 that are clearly not zero have the right sign. On those 13, BEB on G₀W₀'s levels is off by 22.7%, and misses the limits too. On 7 more (alcohols, oxides of nitrogen and C2H2), which are too few to judge, the two are off by 12.5% and 20.6%, or 16.1% and 19.5% with a rough value for SiMe4.", "The rates, and the cross sections away from the peak, aren't checked.", "On 240 measured photoelectron bands up to 20 eV, of 50 small closed-shell molecules with no metal (matched in order), G₀W₀ is off by a mean of 0.24 eV (1.6%) and at most 1.0 eV, which passes the limit of 3% that was set beforehand. On 58 measured first bands of closed shells, many with heavy atoms, G₀W₀ is off by a mean of 0.15 eV (1.3%) and at most 0.5 eV, which passes the limit of 3% that was set beforehand. Radicals' aren't checked.", "On 16 measured polarisabilities (of hydrides, halides, three metallocenes and OsO4), ωB97M-V is off by a mean of 0.31 Å³ (3.6%), which passes the limit of 6% that was set beforehand, as do its trends. It had no case like this one, so this counts as unchecked."], "vertical_ionisation_energy_eV": {"ωB97M-V": 12.22, "PBE0-D3(BJ)": 12.04, "r²SCAN-D4": 11.8, "B2GP-PLYP-D3(BJ)": 12.3, "CCSD(T)": 12.44}, "Hartree–Fock_orbitals_[binding_eV,kinetic_eV,electrons]": [[13.7, 53.8, 2, "moved to the ionisation energy"], [14.1, 15.8, 4], [17.5, 94.3, 2], [17.9, 90.5, 4], [19.1, 84.6, 4], [19.4, 34.0, 2], [22.0, 75.4, 4], [22.7, 49.1, 2], [26.3, 73.9, 2], [44.2, 105.4, 4], [46.7, 91.8, 2], [312.5, 436.5, 2], [716.5, 1013.4, 6]], "BEB_cross_section_Å²": {"15 eV": 0.304, "20 eV": 1.48, "30 eV": 4.08, "50 eV": 6.69, "70 eV": 7.62, "100 eV": 7.89, "200 eV": 6.86, "500 eV": 4.36, "1000 eV": 2.74}, "its_peak": {"eV": 96, "Å²": 7.89}, "BEB_rate_coefficient_for_Maxwellian_electrons_m³_per_s": {"kT = 2 eV": {"value": 4.5e-17, "with_the_methods'_highest_and_lowest_ionisation_energies": [4.2e-17, 5.1e-17]}, "kT = 3 eV": {"value": 5.8e-16, "with_the_methods'_highest_and_lowest_ionisation_energies": [5.6e-16, 6.2e-16]}, "kT = 5 eV": {"value": 5.5e-15, "with_the_methods'_highest_and_lowest_ionisation_energies": [5.4e-15, 5.7e-15]}, "kT = 10 eV": {"value": 3.9e-14, "with_the_methods'_highest_and_lowest_ionisation_energies": [3.8e-14, 4e-14]}}, "on_G₀W₀'s_levels": {"G₀W₀_levels_[binding_eV,kinetic_eV,electrons,make-up]": [[12.6, 60.6, 2, "44% F 2p"], [13.6, 18.9, 4, "57% H 1s, 34% Si 3p"], [15.2, 96.3, 2, "100% F 2p"], [15.8, 88.8, 4, "95% F 2p"], [16.8, 84.9, 4, "99% F 2p"], [17.8, 40.1, 2, "37% F 2p, 28% H 1s"], [20.0, 77.0, 4, "75% F 2p"], [20.5, 39.2, 2, "34% F 2p, 26% C 2p"], [23.5, 74.9, 2, "47% F 2p, 22% C 2s"], [38.0, 105.8, 4, "83% F 2s"], [40.6, 90.1, 2, "69% F 2s"], [286.0, 435.9, 2, "100% C 1s", "DFT's"], [674.7, 1012.8, 6, "100% F 1s", "DFT's"]], "BEB_cross_section_Å²": {"15 eV": 0.345, "20 eV": 1.86, "30 eV": 4.84, "50 eV": 7.68, "70 eV": 8.66, "100 eV": 8.9, "200 eV": 7.69, "500 eV": 4.86, "1000 eV": 3.04}, "its_peak": {"eV": 94, "Å²": 8.91}, "BEB_rate_coefficient_for_Maxwellian_electrons_m³_per_s": {"kT = 2 eV": 5.2e-17, "kT = 3 eV": 6.9e-16, "kT = 5 eV": 6.6e-15, "kT = 10 eV": 4.6e-14}, "agreement": "Its first level, at 12.59 eV, is 3% above ωB97M-V's vertical ionisation energy. Its peak is 13% above that on Hartree–Fock's levels, and its rate at kT = 3 eV is 20% above theirs."}, "in_ωB97M-V": {"dipole_moment_D": 2.31, "mean_polarisability_Å³": 6.56}, "atoms_in_ωB97X-D3(BJ)_Å": "Si 0.000 0.000 0.000; H -1.253 -0.630 0.465; H -0.227 1.380 -0.475; H 1.054 -0.055 1.034; F 1.786 -0.531 -2.009; C 0.630 -1.026 -1.510; F 0.866 -2.317 -1.184; F -0.262 -1.035 -2.527", "run_times": ["ωB97X-D3(BJ) relaxations of a neutral species, with its vibrations, and its single points in four functionals and with spin–orbit coupling, and its ions at that structure, its Hartree–Fock orbitals and its dipole in small fields, in PySCF (8 atoms): 305 s on 4 vCPUs (AMD EPYC).", "ωB97X-D3(BJ) single points of a neutral and its cation, with the neutral's Hartree–Fock orbitals and G0W0 levels, in PySCF (8 atoms): 28 s on 4 vCPUs (AMD EPYC)."]}